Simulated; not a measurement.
{"property": "adsorption energy", "adsorbate": "MoO2Cl2", "adsorbate_name": "dichlorodioxomolybdenum", "adsorbate_formula": "Cl2MoO2", "surface": "Ir(111), with a quarter layer of O in fcc hollows (2×2)", "series": ["Adsorption of compounds of Mo on Ir(111), with a quarter layer of O in fcc hollows (2×2), changing the ligands", "Adsorption of MoO2Cl2 on metals with adsorbed O, changing the metal, with its usual cover of O"], "definition": "The energy of the slab with one adsorbate, less those of the relaxed clean slab and the free adsorbate, so that a negative one means binding. It has no zero-point, thermal or spin–orbit term.", "method": "Plane-wave PAW DFT, with a dipole correction and Gaussian smearing of 0.2 eV, extrapolated to none. r²SCAN+rVV10 relaxed the slabs at a cutoff of 570 eV with a shifted 2×2 mesh, and their energies are single points with a shifted 3×3 mesh. rev-vdW-DF2 and vdW-DF2 each relaxed the lowest structure and its references again, with no search of its own (so a looser form may be lower in it) and with the slab scaled to its own lattice, at 510 eV (570 for vdW-DF2). The free adsorbate is in a box, at Γ with 0.01 eV of smearing. The DFT code's cutoffs are the middle of a smooth edge, and its single points have its search for lower electronic states. The slab's runs have no spin, and that with the adsorbate was tested for a magnetic state.", "slab": "The slab was cut from the bulk crystal, with 4 atomic layers. The lowest 2 are held at the bulk's places. Its cell has 64 Ir and 4 O, and one adsorbate on one side, which is 0.98 per nm².", "search": "The learned potential PET-MAD with D3 and another learned potential proposed poses from 208 starts and 48 further moves. DFT took a few steps in 10 trials, and went on to relax 3. The search was for the whole molecule, and didn't look for its reactions, whose products may lie much lower. Starts were put in contact, so a barrier may lie between the gas and a structure here.", "known_errors": "This sort of face wasn't checked against measurements. On others r²SCAN+rVV10 mostly bound small adsorbates too strongly, with mean errors of 23% for atoms, radicals and CO on bare metals, 31% for other molecules there and 41% on bare conducting compounds. Against the RPA on its own structures, on Cu, Ru, Mo and TiN, r²SCAN+rVV10 bound molecules more strongly by 0.42 eV on average (44%, in 38 cases), and atoms and radicals by 0.45 eV (12%, in 17). rev-vdW-DF2 did so by 21% and 13%. In 70 random cases, two searches that were at least as thorough as this one differed by over 0.05 eV in five (by up to 1.2 eV, or about 50%), and in a sixth only one of them found a minimum with the molecule whole. So a lower structure is missed in a few per cent or more. In 25 cases, 1.3 to 2 times the area moved the energy by 0.02 eV on average (1%), and 0.19 at most. On ten metallic faces two more held layers moved CO's and O's energies by 0.06 eV on average (2%), and by 0.13 at most. ", "adsorption_energy_eV": {"r²SCAN+rVV10": -2.71, "rev-vdW-DF2": -2.28, "vdW-DF2": -1.39}, "agreement": "The 3 functionals agree on the sign. They span 1.32 eV, or 49% of r²SCAN+rVV10's value.", "in_r²SCAN+rVV10": {"geometry": {"about": "A bond here is a distance within 0.4 Å of the sum of two covalent radii, or 0.3 Å with H.", "binding": "Its Mo is bonded to 1 O of the surface; 1 of its O is bonded to 1 Ir of the surface; 2 of its Cl are each bonded to 1 Ir of the surface. Within the slab 2 Ir–O bonds opened.", "bonds_to_the_surface": {"adsorbate Mo (which had bonds to 2 Cl and 2 O) to surface O (which had bonds to 3 Ir)": {"ang": [1.81], "bond_index_ICOBI": [1.15]}, "adsorbate O (which had bonds to 1 Mo) to surface Ir (which had 1 O among its neighbours)": {"ang": [2.01], "bond_index_ICOBI": [0.42]}, "adsorbate Cl (which had bonds to 1 Mo) to surface Ir": {"ang": [2.41], "bond_index_ICOBI": [0.35]}, "adsorbate Cl (which had bonds to 1 Mo) to surface Ir (which had 1 O among its neighbours)": {"ang": [2.44], "bond_index_ICOBI": [0.32]}}, "height_of_its_lowest_O_over_the_outermost_O_ang": 0.55, "its_most_changed_bonds_free_and_adsorbed_ang": {"Mo–Cl": [[2.249, 2.471], [2.249, 2.468]], "Mo–O": [[1.675, 1.814], [1.675, 1.679]]}, "largest_move_in_the_slab_but_for_H_ang": {"O": 1.97}, "shortest_distance_to_its_periodic_images_ang": 7.04}, "parts_of_the_energy_eV": {"straining_the_slab": 2.25, "straining_the_adsorbate": 2.62, "joining_the_two_in_those_shapes": -7.58}, "rVV10's_term_within_the_whole_eV": -0.73, "bader_charges_e": {"net_on_the_adsorbate's_atoms": -0.06, "at_its_closest_bonds_before_and_after": {"adsorbate Mo (which had bonds to 2 Cl and 2 O)": [2.46, 2.5], "surface O (which had bonds to 3 Ir)": [-0.83, -0.9], "adsorbate O (which had bonds to 1 Mo)": [-0.75, -0.9], "surface Ir": [-0.06, 0.08]}}, "dipole_of_the_free_adsorbate_debye": 1.22, "work_function_clean_and_covered_eV": [5.76, 6.04], "d_band_centre_of_the_clean_site_from_the_fermi_level_eV": {"Ir": -2.51}, "vibrations": {"about": "Harmonic and unscaled. The slab is fixed but for atoms bonded to the adsorbate (unless 6.5 or more times as heavy as their partner), so some modes are partly the slab's. The zero-point change is with all of it fixed. The adsorbed list has only modes with over 12% of their kinetic energy on the adsorbate, so it may lack the Mo–O stretching against the surface, in which mostly the slab's lighter atom moves. Modes against the surface are rough, and those under 100 cm⁻¹ aren't listed.", "free_per_cm": [1036, 1007, 458, 440, 344, 240, 207, 177, 117], "adsorbed_per_cm": [1009, 736, 733, 474, 457, 307, 287, 266, 262, 245, 230, 222, 161, 153, 151, 124, 115], "change_of_zero_point_energy_on_adsorption_eV": 0.04}, "other_relaxed_structures": [{"binding": "Its Mo is bonded to 1 Ir and 1 O of the surface; 1 of its O is bonded to 1 Ir of the surface; 2 of its Cl are each bonded to 1 Ir of the surface. Within the slab 2 Ir–O bonds opened.", "closest_bonds": ["adsorbate Mo (which had bonds to 2 Cl and 2 O) to surface O (which had bonds to 3 Ir), 1.80 Å", "adsorbate O (which had bonds to 1 Mo) to surface Ir, 2.04 Å"], "energy_from_the_same_zero_eV": -2.33}, {"binding": "It is split into MoO2 (bonded to the surface's Ir and O) and 2 × Cl (bonded to the surface's Ir). Within the adsorbate 2 Mo–Cl bonds opened. Within the slab 2 Ir–O bonds opened.", "energy_from_the_same_zero_eV": -2.37}], "structure": {"about": "In Å, from the slab's nearest atom, with z along the outward normal.", "cell_ang": [[10.844, 0.0, 0.0], [-5.422, 9.391, 0.0], [0.0, 0.0, 29.0]], "adsorbate": ["Mo -1.64 -0.01 0.78", "O -1.64 0.00 2.46", "O -3.28 0.00 0.00", "Cl -1.64 -2.46 0.45", "Cl -1.64 2.44 0.44"], "nearest_atoms_of_the_slab": ["O 0.00 0.00 0.00", "Ir -3.05 0.00 -2.00", "Ir -1.63 2.36 -1.97", "Ir -1.64 -2.38 -1.99", "Ir -0.21 0.00 -2.00", "Ir -5.70 0.03 -2.01", "Ir -4.39 2.33 -2.01", "O -4.33 3.93 -0.74", "Ir -4.35 -2.35 -2.06", "O 1.06 3.93 -0.74", "Ir -0.31 -4.69 -2.00", "Ir -2.96 -4.70 -2.00", "Ir -0.33 4.74 -1.98", "Ir -2.95 4.74 -1.98", "Ir 1.12 2.34 -2.01", "Ir 1.08 -2.35 -2.05"]}}, "as_the_other_functionals_relaxed_it": {"rev-vdW-DF2": {"lattice_longer_by_percent": 0.6, "bond_from_its_Mo_to_O_ang": 1.83}, "vdW-DF2": {"lattice_longer_by_percent": 4.0, "bond_from_its_Mo_to_O_ang": 1.84}}, "orbital_levels_from_the_vacuum_eV": {"about": "An empty level within 1.2 eV of the vacuum is left out.", "r²SCAN+rVV10": {"free_adsorbate": {"highest_filled": -8.68, "lowest_empty": -4.51}}}, "runs_below": "They are those on the slab with its adsorbate, and any that ran out of memory. The references' had like inputs, and are left out with their warnings. The first steps were stopped after six on purpose, which the DFT code can call a failure.", "run_times": ["relaxations with a learned potential, and not DFT (73 atoms): 26 s on one shared H100.", "search for poses with the learned potential PET-MAD-S 1.6.0 and D3 (73 atoms): 1,011 s on 16 vCPUs (AMD EPYC).", "r²SCAN+rVV10 first steps from several poses in the DFT code, 3 runs (73 atoms): 331 to 1,071 s each on 8 vCPUs (AMD EPYC, Intel Xeon).", "r²SCAN+rVV10 relaxation (73 atoms): 666 s on 8 vCPUs (Intel Xeon).", "r²SCAN+rVV10 forces at displaced structures, for vibrations, in the DFT code (73 atoms): 13,488 s on 8 vCPUs (Intel Xeon).", "r²SCAN+rVV10 single point (73 atoms): 1,816 s on 16 vCPUs (AMD EPYC).", "r²SCAN+rVV10 single point, 2 runs (73 atoms): 365 to 444 s each on 8 vCPUs (AMD EPYC).", "rev-vdW-DF2 relaxation (73 atoms): 110 s on 8 vCPUs (AMD EPYC).", "rev-vdW-DF2 single point (73 atoms): 135 s on 8 vCPUs (AMD EPYC).", "vdW-DF2 relaxation (73 atoms): 267 s on 8 vCPUs (AMD EPYC).", "vdW-DF2 single point (73 atoms): 154 s on 16 vCPUs (Intel Xeon)."]}